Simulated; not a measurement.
{"step": "Si–Si + H₂ → Si–H + H–Si", "site": "a vacancy of O", "place": "2.6 Å into the amorphous SiO₂ from interface 2, the C face, (000-1), of 4H-SiC under SiO₂", "stack": "SiO₂ on the polar faces of 4H-SiC", "series": ["the reactions of one O vacancy (at O275, a vacancy of O) in a stack of SiO₂ on the polar faces of 4H-SiC, by the reagent", "the step Si–Si + H₂ → Si–H + H–Si, at the O vacancy of amorphous SiO₂ in a stack of SiO₂ on the polar faces of 4H-SiC, by its depth at interface 2, the C face, (000-1), of 4H-SiC under SiO₂"], "model": "The clean cell has 282 atoms and is 11.1 × 11.1 Å in the plane. It repeats 15 Å of 4H-SiC and 11 Å of amorphous SiO₂, with no vacuum. In the plane the 4H-SiC has r²SCAN's lattice constant (a = 3.078 Å). The film is one small, fully bonded network of about 2.2 g/cm³, which stands in for the glass. Interface 1 has 11 Si–O bonds to the film, with one C adatom on three Si. Interface 2 has eight C–Si and three C–O bonds to the film. The cell is one of 48 networks that were annealed by switching bonds under a model of springs, with eight H atoms on chosen sorts of site. The learned potential PET-MAD relaxed the lowest, and r²SCAN chose among eight for a low energy, a clean gap, a small field in the channel and a usual density. The cell was aged until 47 anneals and pushes with PET-MAD proposed nothing that r²SCAN put 0.01 eV lower. r²SCAN then relaxed its atoms and its period. A real interface has many local structures, and this is only one.", "method": "Plane-wave PAW DFT in our DFT code, with waves that fade out about a cutoff of 510 eV and end at 561, the one k-point (¼, ¼, ¼) and 0.01 eV of Gaussian smearing. A model of springs sketched routes for this step, with its possible partners and the sides from which they meet. A learned potential followed those, and proposed 2 routes. The meta-GGA r²SCAN took a single point at each one's top, and relaxed the ends of each, with all atoms free in a fixed lattice. It ran a climbing-image nudged elastic band of five inner images on 2 of them, and the one with about the lowest top is given, with a preference for the named bonds and for low ends. The screened hybrid HSE06 then relaxed that route's ends and band again. The values in the double range-separated hybrid HISS are single points on HSE06's structures. The values in r²SCAN+rVV10 and the GGA RPBE are single points on r²SCAN's structures. The periodic images of each stage's fitted dipole are removed by this study's own model of layered dielectrics. Every functional's start, top and end were solved with a search for lower electronic states. This is one step at one site of one model, and another mechanism can be lower. The energies have no vibrations, tunnelling or temperature.", "known_errors": "Against 10 measured activation energies of H₂'s reaction with dangling bonds and of the H's loss, with zero-point terms, HSE06 was 0.35 eV off on average (16% of their size). That missed our marks, but beat predicting no change between like cases. The others' mean misses were: HISS 0.36 eV (17%), r²SCAN 0.39 eV (18%). At the Si and Ge of a channel, its barriers counted from H₂ in the gas were on average 0.33 eV too low (21%), and its energies to free an H atom 0.48 eV too high (18%). Some of the measured barriers count from H₂ dissolved in the oxide, which could move that first error by 0.1 eV (6%) either way. Those are all in Si, SiGe, SiC or SiO₂, and no other material's, passivant's or step's energy was checked. In 162 cases drawn at random, a wider search from another seed found a top over 0.1 eV lower in r²SCAN for 11, by up to 1.05 eV (65% of its barrier). In 124 cases, VASP's r²SCAN barrier on the same structures differed by 0.01 eV on average (0.9%). A site alone was relaxed once from the clean stack's structure, with no search for lower forms. ", "conventions": "The reaction energy is the end's less the start's. Each is this route's own local minimum, with the reactants or the products side by side, and their lowest form can lie well under it. Atoms keep their numbers in the clean stack, but for added ones and the site's own H, which follow those, and z runs across the layers. Each near atom is given in one periodic image, so a bond may cross the cell's edge. An IAO charge is an atom's charge in our DFT code's intrinsic atomic orbitals.", "bonds_in_HSE06": {"broken": ["Si195–Si212", "H283–H284"], "formed": ["Si195–H284", "Si212–H283"]}, "barrier_eV": {"HSE06": 2.03, "HISS": 2.1, "r²SCAN": 2.02, "r²SCAN+rVV10": 2.03, "RPBE": 2.17}, "reverse_barrier_eV": {"HSE06": 3.48, "HISS": 3.89, "r²SCAN": 3.32, "r²SCAN+rVV10": 3.28, "RPBE": 2.9}, "reaction_energy_eV": {"HSE06": -1.44, "HISS": -1.8, "r²SCAN": -1.31, "r²SCAN+rVV10": -1.25, "RPBE": -0.73}, "eV over the neutral site alone and H₂ in the gas": {"start": {"HSE06": 0.07, "HISS": 0.05, "r²SCAN": 0.04, "r²SCAN+rVV10": -0.06, "RPBE": 0.23}, "top": {"HSE06": 2.11, "HISS": 2.14, "r²SCAN": 2.05, "r²SCAN+rVV10": 1.97, "RPBE": 2.4}, "end": {"HSE06": -1.37, "HISS": -1.75, "r²SCAN": -1.27, "r²SCAN+rVV10": -1.31, "RPBE": -0.5}}, "agreement_of_the_functionals": {"spread_of_the_barrier": "0.15 eV, or 7% of HSE06's barrier", "all_give_the_reaction_energy_one_sign": true}, "paths": {"HSE06": {"distance_along_it_angstrom": [0.0, 1.04, 1.94, 3.14, 4.22, 5.28, 6.4], "uncorrected_energy_eV": [0.0, 0.07, 0.46, 2.04, -0.35, -1.31, -1.44], "lengths_angstrom": {"Si195–Si212": [2.63, 2.66, 2.76, 3.16, 3.52, 3.69, 3.71], "Si195–H284": [3.66, 2.94, 2.45, 1.95, 1.46, 1.45, 1.45], "Si212–H283": [3.26, 2.8, 2.39, 1.71, 1.48, 1.45, 1.44], "H283–H284": [0.74, 0.74, 0.74, 1.01, 1.77, 1.91, 1.96]}}, "r²SCAN": {"distance_along_it_angstrom": [0.0, 0.83, 1.75, 2.94, 4.11, 5.09, 6.18], "uncorrected_energy_eV": [0.0, 0.07, 0.47, 2.02, -0.39, -1.19, -1.31], "lengths_angstrom": {"Si195–Si212": [2.62, 2.65, 2.76, 3.13, 3.51, 3.66, 3.69], "Si195–H284": [3.58, 2.97, 2.44, 1.94, 1.45, 1.45, 1.45], "Si212–H283": [3.15, 2.81, 2.44, 1.72, 1.47, 1.45, 1.44], "H283–H284": [0.74, 0.74, 0.74, 1.03, 1.81, 1.92, 1.97]}}}, "hydrogen's_vibrations_in_r²SCAN": {"moving_atoms_with_all_others_held": ["H283", "H284"], "harmonic_modes_per_cm": {"start": [76, 178, 221, 245, 330, 4418], "top": ["1214i", 688, 1062, 1169, 1583, 1786], "end": [751, 818, 835, 1015, 2369, 2448], "H₂ in the gas": [4437]}, "zero_point_energy_to_add_eV": {"barrier": {"H": 0.051, "D": 0.036}, "top_over_H₂_in_the_gas": {"H": 0.11, "D": 0.08}, "reverse_barrier": {"H": -0.121, "D": -0.085}, "reaction_energy": {"H": 0.172, "D": 0.121}}}, "rates": {"about": "Estimates as (kT/h) exp(−barrier/kT), with any zero-point term above, and with no entropy or tunnelling. They are for atoms that already lie as at that end, so the supply of a reactant isn't in them. A barrier under 0.15 eV has none, nor has a path with no top between its ends, or an end that is held or that lies over a dip. The isotope ratio is from the harmonic partition functions of the modes above. An error of 0.1 eV is a factor of 18 at 125 °C, and of 6 at 400 °C.", "forward at 125 °C": {"log10_per_second": {"HSE06": -13.4, "HISS": -14.3, "r²SCAN": -13.3, "r²SCAN+rVV10": -13.4, "RPBE": -15.2}, "spread_in_decades": 1.9, "rate_over_that_with_D_for_every_moving_H": 1.8}, "forward at 400 °C": {"log10_per_second": {"HSE06": -2.4, "HISS": -3.0, "r²SCAN": -2.4, "r²SCAN+rVV10": -2.4, "RPBE": -3.5}, "spread_in_decades": 1.1, "rate_over_that_with_D_for_every_moving_H": 2.0}, "reverse at 125 °C": {"log10_per_second": {"HSE06": -29.6, "HISS": -34.8, "r²SCAN": -27.6, "r²SCAN+rVV10": -27.1, "RPBE": -22.3}, "spread_in_decades": 12.5, "rate_over_that_with_D_for_every_moving_H": 3.1}, "reverse at 400 °C": {"log10_per_second": {"HSE06": -12.0, "HISS": -15.1, "r²SCAN": -10.8, "r²SCAN+rVV10": -10.5, "RPBE": -7.7}, "spread_in_decades": 7.4, "rate_over_that_with_D_for_every_moving_H": 2.1}}, "electrons_in_HSE06": {"gap of 4H-SiC, eV": 3.13, "start": {"iao_charges": {"H283": 0.0, "H284": 0.01, "Si212": 1.39, "Si195": 1.17}}, "top": {"iao_charges": {"H283": -0.07, "H284": 0.02, "Si212": 1.6, "Si195": 1.02}, "localised orbitals over the valence edge of 4H-SiC": [{"eV": 0.63, "spin": "both", "filling": 1.0, "largest_shares": {"Si195": 0.22, "H283": 0.21, "H284": 0.17, "C7": 0.07}}]}, "end": {"iao_charges": {"H283": -0.18, "H284": -0.17, "Si212": 1.58, "Si195": 1.37}}}, "ends_in_HSE06": {"start": [{"atom": "H283", "bonds_angstrom": {"H284": 0.743}}, {"atom": "H284", "bonds_angstrom": {"H283": 0.743}}, {"atom": "Si212", "bonds_angstrom": {"O231": 1.638, "O259": 1.649, "O260": 1.666, "Si195": 2.632}, "bond_angles_degrees": [103.8, 104.5, 105.0, 112.4, 113.4, 116.5]}, {"atom": "Si195", "bonds_angstrom": {"O255": 1.595, "O249": 1.668, "C7": 2.022, "Si212": 2.632}, "bond_angles_degrees": [90.5, 100.3, 104.0, 105.3, 116.5, 133.0]}], "end": [{"atom": "H283", "bonds_angstrom": {"Si212": 1.442}}, {"atom": "H284", "bonds_angstrom": {"Si195": 1.454}}, {"atom": "Si212", "bonds_angstrom": {"H283": 1.442, "O259": 1.609, "O231": 1.623, "O260": 1.646}, "bond_angles_degrees": [104.5, 109.3, 109.4, 109.4, 111.9, 112.1]}, {"atom": "Si195", "bonds_angstrom": {"H284": 1.454, "O255": 1.6, "O249": 1.659, "C7": 1.872}, "bond_angles_degrees": [103.3, 105.1, 110.2, 111.3, 112.0, 115.2]}]}, "near_atoms_in_HSE06_angstrom": {"start": {"H284": [1.11, 1.63, -1.08], "H283": [1.36, 0.98, -1.36], "Si212": [-1.24, -0.76, -0.45], "Si195": [0.39, -0.74, 1.62], "O249": [1.84, 0.05, 1.41], "O231": [-1.86, 0.69, -0.9], "O259": [-0.51, -1.32, -1.82], "O255": [0.83, -2.24, 1.3], "O228": [0.78, 2.26, 1.45], "O273": [-1.99, 1.92, 1.3], "O260": [-2.56, -1.75, -0.24], "Si209": [-0.7, 2.62, 1.98], "Si196": [2.16, 1.55, 1.97], "Si208": [-2.86, 1.63, -0.04], "H189": [1.81, -0.02, -3.17], "C7": [0.08, -0.68, 3.61], "O256": [-3.21, -0.3, 2.47], "Si193": [-1.09, -2.18, -3.1], "Si213": [0.94, -3.72, 1.87], "Si216": [-3.5, -2.32, -1.47], "H184": [3.11, -1.45, 2.81], "C8": [-0.77, 2.31, 3.81], "Si20": [-1.2, 0.53, 4.33], "O269": [-2.46, -2.88, -2.58], "Si23": [1.77, -0.2, 4.41], "O254": [1.84, 3.65, -2.85], "Si19": [-0.32, -2.42, 4.36], "O252": [1.47, 4.78, -0.62]}, "top, those over 0.1 Å from the start": {"H284": [0.0, 0.0, 0.0], "H283": [0.2, 0.33, -0.93], "Si212": [-1.27, -0.55, -0.9], "Si195": [0.41, -0.69, 1.78], "O249": [1.93, 0.01, 1.51], "O231": [-2.05, 0.84, -1.14], "O259": [-0.62, -1.26, -2.2], "O255": [0.73, -2.21, 1.34], "O273": [-1.94, 1.89, 1.2], "O260": [-2.45, -1.63, -0.44], "C7": [0.13, -0.69, 3.72], "Si193": [-1.22, -2.28, -3.33], "O269": [-2.54, -2.95, -2.69]}, "end, those over 0.1 Å from the start": {"H284": [-0.53, 0.1, 1.45], "H283": [-0.25, -0.79, -0.27], "Si212": [-1.43, -0.72, -1.1], "Si195": [0.57, -0.65, 2.02], "O249": [2.02, 0.03, 1.59], "O231": [-2.03, 0.79, -1.18], "O259": [-0.92, -1.16, -2.56], "O255": [0.67, -2.13, 1.42], "O228": [0.9, 2.27, 1.46], "O273": [-1.87, 1.94, 1.14], "O260": [-2.61, -1.75, -0.6], "Si196": [2.26, 1.58, 2.03], "H189": [1.67, 0.03, -3.1], "C7": [0.22, -0.69, 3.86], "Si193": [-1.44, -2.34, -3.54], "Si216": [-3.66, -2.39, -1.67], "H184": [3.18, -1.39, 2.88], "Si20": [-1.12, 0.54, 4.4], "O269": [-2.74, -3.03, -2.86], "Si23": [1.89, -0.17, 4.54], "O254": [1.72, 3.64, -2.79], "Si19": [-0.24, -2.42, 4.47], "O252": [1.34, 4.87, -0.6]}}, "other_routes_in_r²SCAN": ["Its top lies 0.21 eV over the given one's."], "run_times": ["r²SCAN relaxation in our DFT code (282 atoms): 48 s on 16 vCPUs (AMD EPYC).", "r²SCAN single point with a search for lower states in our DFT code, 5 runs (281 to 283 atoms): 100 to 360 s each on 16 vCPUs (AMD EPYC, Intel Xeon, Intel Xeon 6975P-C).", "sketches of the reaction's routes from a model of springs: 4 s on 2 vCPUs (AMD EPYC).", "searches for saddles and their ends with a learned potential, and not DFT (283 atoms): 59 s on one shared H100.", "r²SCAN single point in our DFT code, 2 runs (283 atoms): 46 to 53 s each on 16 vCPUs (AMD EPYC).", "r²SCAN relaxation of a reaction's end in our DFT code, 5 runs (281 to 283 atoms): 54 to 168 s each on 16 vCPUs (AMD EPYC, Intel Xeon).", "r²SCAN elastic band in our DFT code, 2 runs (283 atoms): 1,415 to 2,144 s each on 16 vCPUs (AMD EPYC, Intel Xeon).", "HSE06 relaxation in our DFT code (282 atoms): 221 s on 16 vCPUs (AMD EPYC).", "HSE06 single point with a search for lower states in our DFT code (282 atoms): 29 s on one H200.", "HSE06 relaxation of a reaction's end in our DFT code, 3 runs (281 to 283 atoms): 195 to 900 s each on 16 vCPUs (AMD EPYC, Intel Xeon).", "HSE06 elastic band in our DFT code (283 atoms): 3,769 s on 32 vCPUs (AMD EPYC 9755).", "HSE06 single point with a search for lower states in our DFT code, 4 runs (281 to 283 atoms): 461 to 1,543 s each on 32 vCPUs (AMD EPYC, Intel Xeon).", "HISS single point with a search for lower states in our DFT code, 4 runs (281 to 283 atoms): 678 to 1,714 s each on 32 vCPUs (AMD EPYC, Intel Xeon).", "HISS single point with a search for lower states in our DFT code (282 atoms): 53 s on one H200.", "RPBE single point with a search for lower states in our DFT code, 5 runs (281 to 283 atoms): 82 to 171 s each on 16 vCPUs (AMD EPYC, Intel Xeon).", "r²SCAN+rVV10 single point with a search for lower states in our DFT code, 5 runs (281 to 283 atoms): 80 to 224 s each on 16 vCPUs (AMD EPYC, Intel Xeon).", "r²SCAN displacements of hydrogen in our DFT code, 3 runs (283 atoms): 245 to 716 s each on 16 vCPUs (AMD EPYC, Intel Xeon)."]}